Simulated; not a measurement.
{"material": "amorphous Hf₇₃Zr₂₀La₇ oxide", "family": "amorphous high-κ oxides", "design": {"base": "Hf", "second": "Zr", "second_percent": 20, "third": "La", "third_percent": 7, "fourth": null, "fourth_percent": 0, "nitrogen": 0}, "nominal_atomic_percent": {"Hf": 24.62, "La": 2.36, "O": 66.27, "Zr": 6.75}, "method": "One cell of this glass, which learned potentials quenched from the melt and DFT then relaxed. One cell's values scatter about the glass's. Springs kept the hot anions from pairing. So fast a quench leaves more disorder than a real glass has, and the composition may really crystallise or unmix. VASP then calculated the cells in r²SCAN+rVV10 at one k-point, without spin. A cell counts as relaxed if no force is over 0.15 eV/Å. A learned potential proposes how the ions follow a strain or a field, and directions in which it slides are pinned. That can leave one cell's modulus a fifth too high. The moduli are Voigt's averages, an upper bound. Neighbours are counted within 1.32 times the cation's usual distance to its three nearest anions, and their means are over the cations. The mean bond length averages each kind of bond's median. The formation energy is from the elements' crystals and molecules, whose runs had their own cutoff and k-meshes, with no correction. The electrons' responses are plain r²SCAN's. The spectrum is of independent electrons on a finer mesh, with the empty bands raised by HSE06's shift. Tauc's line is fitted where α is 30,000 to 200,000 per cm, and no gap is given where it ends well below the cells' lowest transitions. The index is at 633 nm, from ε∞ in a finite field, with that spectrum's dispersion.", "check_against_measurements": {"summary": "Against measurements on dense films and bulk glasses of oxides and oxynitrides, this method's mean error, and its root-mean-square error in a change, were: density 1% low and 5% (45 cases); Young's modulus 18% low and 21% (29 cases); index 1% high and 3% (34 cases); dielectric constant κ 3% low and 37% (76 cases); Tauc gap 13% low and 23% (31 cases, and 1 with no value). Over amorphous materials of all sorts, they were 1% high and 2% for 50 bond lengths, and 1% high and 13% for 53 coordination numbers. No formation energy or thermal conductivity was compared.", "properties": {"density": {"bar": "met", "least_change_taken_as_resolved": "12%"}, "Young's modulus": {"bar": "missed, with an error in a change of 21% (23% among films), against a bar of 11% and 64% for predicting no change", "least_change_taken_as_resolved": "26%"}, "refractive index": {"bar": "missed, with an error in a change of 4.1% among films, against a bar of 3.5% and 19% for predicting no change", "least_change_taken_as_resolved": "7%"}, "dielectric constant κ": {"bar": "missed, with an error in a change of 37% (45% among films), against a bar of 15% and 90% for predicting no change", "least_change_taken_as_resolved": "57%"}, "Tauc gap": {"bar": "missed, with an error in a change of 23%, against a bar of 9% and 39% for predicting no change", "least_change_taken_as_resolved": "26%"}, "mean bond length": {"bar": "missed, with an error in a change of 2.7% among films, against a bar of 2% and 22% for predicting no change", "least_change_taken_as_resolved": "4%"}, "mean coordination number": {"bar": "missed, with an error in a change of 13% (15% among films), against a bar of 10% and 69% for predicting no change", "least_change_taken_as_resolved": "17%"}}}, "atoms_in_the_cell": {"Hf": 25, "La": 2, "O": 67, "Zr": 7}, "density_g_per_cm3": 8.714, "youngs_modulus_gpa": 156.186, "mean_coordination": 6.588, "mean_bond_length_angstrom": 2.144, "formation_energy_ev_per_atom": -3.745, "bulk_modulus_gpa": 146.329, "shear_modulus_gpa": 59.067, "failures": [], "structure_from_the_learned_potential": {"cubic_cell_side_angstrom": 10.738, "positions_angstrom": {"Hf": [[5.952, 1.249, 7.068], [6.676, 0.816, 3.515], [1.103, 1.812, 1.066], [3.189, 7.846, 7.982], [2.243, 4.498, 9.353], [9.985, 0.859, 7.512], [3.411, 2.094, 3.387], [0.394, 1.087, 4.363], [0.189, 8.773, 1.928], [7.907, 8.794, 8.396], [5.993, 4.122, 3.17], [3.783, 9.502, 5.251], [8.671, 0.117, 0.264], [3.634, 4.412, 6.237], [6.86, 5.017, 8.143], [4.922, 6.315, 0.115], [9.32, 9.163, 4.946], [3.065, 1.559, 8.234], [3.446, 9.737, 1.95], [8.848, 6.442, 0.52], [5.981, 7.092, 5.772], [8.161, 2.842, 5.728], [1.584, 6.831, 4.894], [9.132, 3.338, 2.555], [0.224, 4.186, 6.745]], "La": [[6.955, 8.376, 2.357], [5.609, 2.529, 0.07]], "O": [[7.887, 4.229, 4.093], [3.212, 9.822, 8.831], [2.248, 1.39, 4.875], [6.456, 10.022, 7.784], [9.668, 1.994, 0.873], [2.425, 3.201, 1.994], [3.626, 6.42, 5.212], [7.311, 0.23, 1.729], [9.055, 8.738, 1.203], [10.286, 2.451, 5.745], [8.886, 4.678, 6.37], [10.674, 6.341, 6.077], [3.08, 5.804, 7.929], [9.201, 7.487, 9.451], [8.487, 1.798, 3.815], [4.576, 7.905, 1.624], [6.287, 2.066, 5.122], [10.439, 10.584, 5.834], [5.556, 4.846, 9.626], [10.443, 4.835, 3.369], [5.286, 2.234, 2.506], [0.155, 6.85, 1.123], [7.196, 9.529, 10.189], [1.962, 3.29, 7.57], [0.873, 3.553, 10.624], [6.997, 3.13, 7.509], [10.057, 2.75, 8.255], [9.717, 4.613, 0.956], [5.212, 8.364, 4.272], [5.942, 6.02, 3.954], [5.057, 1.101, 8.961], [4.52, 0.05, 3.624], [0.194, 2.367, 2.892], [7.066, 7.074, 7.657], [7.282, 3.575, 1.641], [2.131, 8.373, 6.2], [5.542, 5.273, 6.56], [4.728, 10.558, 0.642], [0.033, 10.552, 0.651], [1.216, 0.544, 7.964], [4.21, 0.273, 6.491], [6.833, 6.852, 0.451], [8.394, 6.498, 2.541], [7.602, 9.943, 4.266], [4.366, 2.716, 7.046], [8.301, 4.991, 9.613], [2.718, 5.679, 0.181], [4.847, 5.166, 1.847], [4.688, 8.351, 6.739], [4.187, 3.784, 4.328], [2.243, 0.614, 2.324], [10.511, 7.706, 3.949], [3.52, 3.046, 9.643], [1.275, 8.103, 8.826], [0.343, 5.263, 8.517], [4.644, 7.795, 9.48], [7.835, 1.788, 9.989], [2.141, 6.086, 3.021], [7.918, 7.512, 5.067], [10.43, 10.149, 3.386], [9.383, 8.61, 6.994], [1.722, 4.782, 5.501], [2.662, 8.594, 3.591], [9.6, 10.343, 9.071], [8.105, 1.016, 6.73], [1.948, 9.021, 0.803], [2.155, 1.009, 10.259]], "Zr": [[9.105, 5.964, 4.399], [1.229, 10.055, 9.699], [4.113, 6.687, 3.225], [5.183, 9.859, 9.575], [1.112, 5.085, 1.594], [9.295, 3.291, 10.02], [10.518, 7.152, 8.002]]}}, "structure_relaxed_by_dft": {"cubic_cell_side_angstrom": 10.712, "positions_angstrom": {"Hf": [[5.95, 1.249, 7.06], [6.669, 0.817, 3.504], [1.106, 1.789, 1.047], [3.181, 7.825, 7.983], [2.232, 4.477, 9.324], [9.969, 0.845, 7.486], [3.409, 2.079, 3.391], [0.375, 1.104, 4.303], [0.199, 8.739, 1.925], [7.893, 8.785, 8.38], [5.981, 4.118, 3.175], [3.753, 9.481, 5.252], [8.653, 0.11, 0.27], [3.633, 4.403, 6.231], [6.863, 5.008, 8.104], [4.913, 6.295, 0.114], [9.298, 9.16, 4.926], [3.056, 1.534, 8.181], [3.439, 9.713, 1.959], [8.831, 6.429, 0.514], [5.956, 7.09, 5.758], [8.141, 2.839, 5.725], [1.581, 6.822, 4.877], [9.105, 3.345, 2.55], [0.229, 4.166, 6.722]], "La": [[6.95, 8.321, 2.392], [5.554, 2.531, 0.079]], "O": [[7.869, 4.219, 4.099], [3.202, 9.793, 8.805], [2.213, 1.438, 4.883], [6.428, 9.99, 7.761], [9.64, 1.967, 0.878], [2.466, 3.16, 1.954], [3.632, 6.412, 5.204], [7.302, 0.194, 1.736], [9.042, 8.691, 1.187], [10.251, 2.459, 5.715], [8.838, 4.682, 6.398], [10.63, 6.317, 6.049], [3.096, 5.784, 7.91], [9.178, 7.476, 9.422], [8.491, 1.787, 3.804], [4.566, 7.894, 1.621], [6.274, 2.07, 5.106], [10.423, 10.582, 5.788], [5.552, 4.843, 9.588], [10.418, 4.838, 3.385], [5.287, 2.226, 2.506], [0.169, 6.823, 1.126], [7.165, 9.502, 10.172], [1.955, 3.273, 7.54], [0.866, 3.532, 10.592], [6.982, 3.108, 7.495], [10.034, 2.732, 8.227], [9.702, 4.595, 0.96], [5.186, 8.357, 4.26], [5.94, 6.024, 3.936], [5.043, 1.094, 8.94], [4.489, 0.058, 3.623], [0.22, 2.433, 2.856], [7.05, 7.062, 7.636], [7.262, 3.576, 1.638], [2.115, 8.348, 6.191], [5.544, 5.254, 6.524], [4.692, 10.571, 0.653], [0.038, 10.517, 0.644], [1.209, 0.522, 7.932], [4.173, 0.28, 6.498], [6.821, 6.824, 0.461], [8.387, 6.459, 2.536], [7.564, 9.931, 4.283], [4.369, 2.713, 7.024], [8.296, 4.985, 9.584], [2.726, 5.658, 0.17], [4.837, 5.15, 1.843], [4.661, 8.333, 6.726], [4.176, 3.784, 4.311], [2.191, 0.595, 2.365], [10.496, 7.7, 3.938], [3.511, 3.029, 9.601], [1.269, 8.065, 8.811], [0.357, 5.246, 8.487], [4.637, 7.779, 9.463], [7.803, 1.78, 9.967], [2.142, 6.052, 3.021], [7.89, 7.512, 5.031], [10.362, 10.137, 3.345], [9.361, 8.615, 6.969], [1.728, 4.787, 5.494], [2.639, 8.564, 3.586], [9.558, 10.313, 9.046], [8.091, 1.002, 6.704], [1.957, 8.997, 0.806], [2.149, 1.0, 10.214]], "Zr": [[9.081, 5.951, 4.413], [1.223, 10.011, 9.663], [4.099, 6.661, 3.218], [5.172, 9.84, 9.571], [1.11, 5.053, 1.601], [9.27, 3.274, 9.997], [10.482, 7.126, 7.97]]}}, "run_times": ["melt and quench on the learned potential PET-MAD-S 1.6 (with VASP's single points, to correct its pressure), 6 runs (100 to 101 atoms): 5,887 to 10,262 s each on 4 vCPUs (AMD EPYC).", "r²SCAN+rVV10 relaxation in VASP, 6 runs (100 to 101 atoms): 526 to 3,192 s each on 16 vCPUs (AMD EPYC).", "r²SCAN response to a field in VASP, 4 runs (100 to 101 atoms): 1,497 to 3,892 s each on 16 vCPUs (AMD EPYC, Intel Xeon).", "r²SCAN+rVV10 force constants in VASP, 4 runs (100 to 101 atoms): 859 to 1,327 s each on 16 vCPUs (AMD EPYC, Intel Xeon).", "r²SCAN+rVV10 elastic constants in VASP, 6 runs (100 to 101 atoms): 915 to 2,142 s each on 16 vCPUs (AMD EPYC).", "HSE06 levels in VASP, 4 runs (100 to 101 atoms): 380 to 480 s each on 16 vCPUs (AMD EPYC).", "r²SCAN optical spectrum in VASP, 4 runs (100 to 101 atoms): 796 to 1,378 s each on 16 vCPUs (AMD EPYC, Intel Xeon)."]}